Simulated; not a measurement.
{"formula": "(NH4)2CuCl4·2H2O", "space_group": "P4_2/mnm", "property": "magnetic ground state among collinear orders", "method": {"name": "r²SCAN+rVV10", "program": "dft", "known_error": "On insulators without a U in our tests, it told rightly whether a magnet has a net moment or is an antiferromagnet in 124 of 135, missed measured ordered moments by 0.4 μB on average, and gave an order to 9 of 22 that really have none. Its competing phases and elements may have used any of our builds. Put on one zero, their energies agreed within 0.13 meV per atom in nine of ten, but about one magnetic run in fifty ended in another state."}, "notes": ["The moments are spins alone, and a site's is that within a sphere whose radius is about 0.4 of its atom's shortest bond.", "A label such as Cl1 counts that element's sites, in the structure's order.", "r²SCAN binds monovalent Cu in oxides too weakly against divalent Cu and the metal, by about 0.1 eV for each Cu atom in our test against measurement. So it makes Cu₂O unstable against CuO and Cu, though the real one is stable. r²SCAN binds monovalent Cu in halides too weakly against divalent Cu and the metal, by 0.3 to 0.5 eV for each Cu atom in our tests against measurement. So it makes the real CuCl, CuBr and CuI unstable, and halides with less Cu too stable.", "Without a U, the gap in r²SCAN+rVV10 of a compound with moments on an open d shell can be several times too narrow."], "caution": "Some of these results are doubtful; see the notes after them.", "structure": {"cell": {"a": 7.432, "c": 7.836}, "sites": [["N", "4d", 0, 0.5, 0.25], ["H", "8j", 0.0762, 0.0762, 0.3204], ["H", "16k", 0.075, 0.4154, 0.1746], ["Cu", "2a", 0, 0, 0], ["O", "4e", 0, 0, 0.2469], ["Cl", "4f", 0.218, 0.218, 0], ["Cl", "4g", 0.2775, 0.7225, 0]], "relaxed_in": "r²SCAN+rVV10", "starting_structure": "a calculated one from the Materials Project"}, "values": {"magnetic_order": "ferromagnetic", "kind_of_order_is_decided_in_this_method": true, "net_moment_μB_per_formula_unit": 1.0, "magnetisation_T": 0.054, "site_moments_μB": {"Cu": 0.68, "Cl1": 0.08}, "list_of_orders": [{"order": "parallel spins", "energy_meV_per_magnetic_atom": 0}, {"order": "spins opposed in half of the Cu–Cu pairs at 6.55 Å and none at 7.43 Å", "energy_meV_per_magnetic_atom": 0.8}, {"order": "spins opposed in half of the Cu–Cu pairs at 6.55 Å and half at 7.43 Å", "energy_meV_per_magnetic_atom": 1.0}, {"order": "spins opposed in half of the Cu–Cu pairs at 6.55 Å and all at 7.43 Å", "energy_meV_per_magnetic_atom": 1.1}, {"order": "spins opposed in all of the Cu–Cu pairs at 6.55 Å and none at 7.43 Å", "energy_meV_per_magnetic_atom": 1.7}]}, "ground_state": {"method": "r²SCAN+rVV10", "program": "dft", "energy_above_hull_meV_per_atom": 6}, "notes_on_the_results": {"notes": ["By their coarse meshes of k-points, the list's energies can be several meV off.", "The crystal lies 6 meV per atom above another structure of this formula, one from the Materials Project in space group Pm.", "This is the lowest state found from six collinear starts. The list's distances and energies, per Cu, are from rougher runs with fewer k-points, on the structure relaxed from parallel spins. With the full k-points, and relaxed only where that promised a gain, the best other state of short period (spins opposed in half of the pairs at 6.55 Å and half at 7.43 Å) lies 1.0 meV per Cu higher. An order that turns over less often, as with two layers up and two down, or unevenly, as with one spin in four, lies closer to parallel spins, at +0.8 meV per Cu with the full k-points, but isn't counted as the best other state. The list leaves out the state without moments, which lies at +488."]}}